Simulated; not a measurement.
{"title": "AsH* → As* + H*, bridging the two atoms of one dimer (Si and Si) on Si(001)-2×1", "sort": "decomposition of an adsorbed fragment", "process": "epitaxy on Si from the vapour, or its doping, pretreatment or contamination", "equation": "AsH* → As* + H*", "surface": "Si(001)-2×1: rows of dimers, eight to a cell. It is clean but for the reacting site. The site is the two atoms of one dimer (Si and Si), which the group bridges. In the equation, * marks a group on the surface.", "series": [{"series": "decomposition of an adsorbed fragment, as the reaction changes (crystal: Si; face: (001)-2×1; cover of the other sites: none; bridging the two atoms of one dimer (Si and Si))", "what_changes": "the reaction", "here": "AsH* → As* + H*"}, {"series": "decomposition of an adsorbed fragment, as the crystal changes (reaction: AsH* → As* + H*; face: (001)-2×1; cover of the other sites: none; site: the two atoms of one dimer, bridged)", "what_changes": "the crystal", "here": "Si, bridging the two atoms of one dimer (Si and Si)"}, {"series": "decomposition of an adsorbed fragment, as the crystal changes (reaction: AsH* → As* + H*; face: (001)-2×1; cover of the other sites: none; strain: that of growth on Si; bridging the two atoms of one dimer (Si and Si))", "what_changes": "the crystal", "here": "Si"}, {"series": "decomposition of an adsorbed fragment, as the site changes (reaction: AsH* → As* + H*; crystal: Si; face: (001)-2×1; cover of the other sites: none)", "what_changes": "the site", "here": "bridging the two atoms of one dimer (Si and Si)"}, {"series": "decomposition of an adsorbed fragment, as the top layers change (reaction: AsH* → As* + H*; crystal: Si; face: (001)-2×1; cover of the other sites: none; site: the two atoms of one dimer, bridged)", "what_changes": "the top layers", "here": "the crystal's own, bridging the two atoms of one dimer (Si and Si)"}], "method": {"slab": "The slab has 7 atomic layers, and was built at the bulk's r²SCAN+rVV10 lattice constants. Its lowest two layers are held, as is the underside's ending of H. The top's reconstruction and cover were chosen, and weren't tested against others. For this record DFT relaxed all but the 64 held atoms of the slab's 146 (Si₁₁₂AsH₃₃), in a periodic cell of 15.37 by 15.37 Å at 90° (2.36 nm²) that is 25 Å high.", "dft": "Plane-wave PAW DFT in our DFT code, with a cutoff of 510 eV (around which the plane waves fade out), the single k-point (0.25, 0.25), Gaussian smearing of 0.02 eV and a dipole correction. Structures were converged on r²SCAN+rVV10's own forces, to 0.03 eV/Å unless a doubt says otherwise, by our optimiser, in which a learned potential only chooses the next point. Each energy is then a single point with a search for lower electronic states, magnetic ones included. The values in HSE06-D3(BJ), rev-vdW-DF2 and RPBE are such single points on r²SCAN+rVV10's structures, and not those methods' own minima or saddles. RPBE has no dispersion term, so can put a state that dispersion binds, as it does a large adsorbed molecule, far too high.", "search": "Paths were searched with the potential PET-MAD (PET-MAD-S 1.6, learned from r²SCAN without spin), with D3(BJ) added. From 4 choices of reacting atoms it relaxed 109 poses with the bonds half made, tried to climb from 15 of them to saddles, and drove the bonds from 10 other starts, and found 16 paths, repeats included. 2 of the lowest paths were then tried in DFT. The record gives one that runs downhill from the gas if there is one, and otherwise the lowest, preferring those without side reactions. Each saddle has a negative curvature in DFT, and was followed down on both sides. A lower path, or another reaction altogether, may exist.", "zero_point_terms": "They are harmonic, from the vibrations of 8 atoms at and around the reacting bonds, with all the others held. Each is for r²SCAN+rVV10's own states, and needn't suit a method whose value is between others.", "warnings": "The optimiser's points go through the program's interface for dynamics, which can warn of a trajectory's energy whenever the search jumps to an unrelated structure. A real change of electronic state at a given structure shows against its single point, and is then listed as a doubt."}, "known_errors": ["This sort of step missed our check against measurements. Against a barrier that we estimated from the measured lifetime of SiH₃ on Si(001) and an assumed prefactor, with zero-point terms added and the lowest of our mechanisms, r²SCAN+rVV10 was 0.34 eV too low (36% of its size). On the same structures the error was 0.34 eV (37%) in HSE06-D3(BJ), 0.53 eV (56%) in rev-vdW-DF2, 0.40 eV (43%) in RPBE.", "In 94 random steps of this kind, a second search with two to four times the tries found a path more than 0.1 eV lower, or one with no barrier, in 6, where barriers averaged 1.0 eV. Six slower ones hadn't ended, and neither search can find a mechanism that wasn't among its routes.", "On our structures, mostly of non-metals, VASP's single points repeated 133 of r²SCAN+rVV10's barriers to 0.008 eV on average (1% of their mean size), and 159 reaction energies to 0.012 eV (1%). A finer k-mesh moved such values by under 0.01 eV on average (under 1%), and by 0.17 eV at most.", "Energies are electronic ones, extrapolated to no smearing, with no zero-point, thermal or entropy terms and no spin–orbit coupling. They hold for this slab and coverage, and the slab's size wasn't varied for this case."], "doubts": ["Some of these results are doubtful; see the notes after them."], "reacting_bonds": {"site_and_mechanism": "the group's H moves to a surface Si atom that is two bonds from its site", "bonds_to_form": ["H146–Si7"], "bonds_to_break": ["As145–H146"]}, "outcome": "One saddle was found on the path.", "values": [{"quantity": "barrier", "definition": "The energy of the saddle less that of the surface before the step.", "eV": {"r²SCAN+rVV10": 0.64, "HSE06-D3(BJ)": 0.8, "rev-vdW-DF2": 0.59, "RPBE": 0.62}, "agreement": "The slab's 3 methods with dispersion span 0.21 eV, or 33% of r²SCAN+rVV10's value.", "zero_point_term_to_add_eV": {"r²SCAN+rVV10": -0.07}}, {"quantity": "reverse barrier", "definition": "The energy of the saddle less that of the path's end.", "eV": {"r²SCAN+rVV10": 0.9, "HSE06-D3(BJ)": 0.96, "rev-vdW-DF2": 0.64, "RPBE": 0.71}, "agreement": "The slab's 3 methods with dispersion span 0.32 eV, or 36% of r²SCAN+rVV10's value.", "zero_point_term_to_add_eV": {"r²SCAN+rVV10": -0.09}}, {"quantity": "reaction energy", "definition": "The energy of the path's end less that of the surface before the step. It's negative where the step releases energy. The product is the minimum in which this path ends, and may not be the lowest.", "eV": {"r²SCAN+rVV10": -0.27, "HSE06-D3(BJ)": -0.16, "rev-vdW-DF2": -0.05, "RPBE": -0.09}, "agreement": "The slab's 3 methods with dispersion agree on the sign, and span 0.22 eV, or 81% of r²SCAN+rVV10's value. RPBE, without dispersion, has the same sign as r²SCAN+rVV10.", "zero_point_term_to_add_eV": {"r²SCAN+rVV10": 0.01}}], "rate_constants": {"about": "log₁₀ of rates in s⁻¹ over one saddle at one site, by harmonic transition-state theory. Each takes its method's energies, and r²SCAN+rVV10's quantum vibrations of the atoms that the zero-point terms cover, with those under 50 cm⁻¹ raised to that. The spread is that of the methods with dispersion. It isn't the whole error, since tunnelling, other paths, anharmonic motion and the other atoms' entropy are left out. None is given where a barrier is too low for the theory, or from a molecule that the method binds by under 3kT. They haven't been checked against measurements, and aren't rates of growth or etching.", "tables": [{"of": "From the surface before the step over the saddle.", "rates": [{"celsius": 400, "log10_per_second": {"r²SCAN+rVV10": 8.3, "HSE06-D3(BJ)": 7.1, "rev-vdW-DF2": 8.7, "RPBE": 8.4}, "spread_in_decades": 1.6}, {"celsius": 600, "log10_per_second": {"r²SCAN+rVV10": 9.3, "HSE06-D3(BJ)": 8.4, "rev-vdW-DF2": 9.6, "RPBE": 9.4}, "spread_in_decades": 1.2}, {"celsius": 800, "log10_per_second": {"r²SCAN+rVV10": 10.0, "HSE06-D3(BJ)": 9.2, "rev-vdW-DF2": 10.2, "RPBE": 10.1}, "spread_in_decades": 1.0}, {"celsius": 1000, "log10_per_second": {"r²SCAN+rVV10": 10.4, "HSE06-D3(BJ)": 9.8, "rev-vdW-DF2": 10.6, "RPBE": 10.5}, "spread_in_decades": 0.8}]}, {"of": "Backwards from the path's end over the saddle.", "rates": [{"celsius": 400, "log10_per_second": {"r²SCAN+rVV10": 6.6, "HSE06-D3(BJ)": 6.1, "rev-vdW-DF2": 8.5, "RPBE": 8.0}, "spread_in_decades": 2.4}, {"celsius": 600, "log10_per_second": {"r²SCAN+rVV10": 8.0, "HSE06-D3(BJ)": 7.7, "rev-vdW-DF2": 9.5, "RPBE": 9.1}, "spread_in_decades": 1.8}, {"celsius": 800, "log10_per_second": {"r²SCAN+rVV10": 8.9, "HSE06-D3(BJ)": 8.7, "rev-vdW-DF2": 10.2, "RPBE": 9.9}, "spread_in_decades": 1.5}, {"celsius": 1000, "log10_per_second": {"r²SCAN+rVV10": 9.6, "HSE06-D3(BJ)": 9.4, "rev-vdW-DF2": 10.6, "RPBE": 10.3}, "spread_in_decades": 1.2}]}]}, "notes": ["A separate search over sites and conformers found no product of this equation alone that lies more than 0.05 eV below this path's.", "HSE06-D3(BJ)'s values are less sure, since the program warned of the surface before the step, the saddle and the path's end (dispersion reference change)."], "states": {"about": "All of these are r²SCAN+rVV10's, unless a key names another method. An atom's number is its place in the cell, and a bonded neighbour is any atom within about 1.3 times the sum of the covalent radii, which at a saddle can be a mere contact. Energies count from the surface before the step, with any arriving gas far away. An imaginary wavenumber is from DFT's curvature along a direction that the optimiser's model gave, so its size is a lower limit. Stiff vibrations are the harmonic ones above 1300 cm⁻¹, of the atoms around the reacting bonds alone. Bader's charges are left out where their basins were doubtful, and on a slab with covalent bonds between like atoms, where their signs can mislead. Löwdin's are on another scale, and are too positive by the electrons that their orbitals miss, as their mean shows. Atoms' moments are Hirshfeld's. A slab's gap and edges are those of the whole thin slab at its k-points, surface states and underside included, so they aren't the material's own. Those points omit Γ, so they can overstate even the slab's gap, and serve only to compare states. The dipole is the whole cell's, and is positive where its positive end is on top.", "in_order": [{"state": "the surface before the step", "is": "a minimum", "energy_eV": 0.0, "lengths_Å": {"H146–Si7": 5.95, "As145–H146": 1.53}, "stiff_vibrations_per_cm": [2108], "bonded_neighbours_Å": {"Si7": "Si19 2.32, Si8 2.33, Si23 2.33", "As145": "H146 1.53, Si11 2.39, Si12 2.42", "H146": "As145 1.53"}, "loewdin_charges_e": {"Si7": 0.24, "As145": 0.01, "H146": 0.03, "mean of all atoms": 0.04}, "gap_eV": {"r²SCAN+rVV10": 0.6, "HSE06-D3(BJ)": 0.98}, "band_edges_from_the_vacuum_eV": {"r²SCAN+rVV10": {"highest_filled": -5.27, "lowest_empty": -4.67}, "HSE06-D3(BJ)": {"highest_filled": -5.44, "lowest_empty": -4.46}}, "dipole_e_Å": -0.24}, {"state": "the path's start", "is": "a minimum", "energy_eV": 0.0, "lengths_Å": {"H146–Si7": 3.24, "As145–H146": 1.53}}, {"state": "the saddle", "is": "a saddle", "energy_eV": 0.64, "lengths_Å": {"H146–Si7": 1.69, "As145–H146": 2.11}, "angles_deg": {"As145–H146–Si7": 146}, "imaginary_wavenumber_per_cm": 661, "bonded_neighbours_Å": {"Si7": "H146 1.69, Si8 2.34, Si23 2.36, Si19 2.43", "As145": "Si11 2.35, Si12 2.36", "H146": "Si7 1.69"}, "loewdin_charges_e": {"Si7": 0.01, "As145": -0.1, "H146": -0.01, "mean of all atoms": 0.04}, "gap_eV": {"r²SCAN+rVV10": 0.55, "HSE06-D3(BJ)": 0.87}, "dipole_e_Å": -0.3}, {"state": "the path's end", "is": "a minimum", "energy_eV": -0.27, "lengths_Å": {"H146–Si7": 1.49, "As145–H146": 4.16}, "stiff_vibrations_per_cm": [2172], "bonded_neighbours_Å": {"Si7": "H146 1.49, Si19 2.36, Si23 2.36, Si8 2.39", "As145": "Si12 2.36, Si11 2.37", "H146": "Si7 1.49"}, "loewdin_charges_e": {"Si7": 0.18, "As145": 0.0, "H146": -0.04, "mean of all atoms": 0.04}, "moments_muB": {"cell": -2.0, "As145": -0.72, "Si8": -0.59}, "gap_eV": {"r²SCAN+rVV10": 0.5, "HSE06-D3(BJ)": 0.9}, "dipole_e_Å": -0.22}]}, "structures": {"about": "Positions in Å of the reacting groups and the atoms that hold them, with the vacuum along +z. The slab is periodic in its plane, so two bonded atoms may be printed a cell apart. The minima and saddles are r²SCAN+rVV10's.", "the path's start": "Si7 8.28 3.84 15.27; Si8 10.50 3.79 14.55; Si11 8.34 7.69 14.85; Si12 10.69 7.69 14.86; Si19 7.78 2.03 13.81; Si23 7.80 5.65 13.80; As145 9.53 7.79 16.95; H146 9.52 6.26 17.02", "the saddle": "Si7 8.44 4.04 15.18; Si8 10.66 3.77 14.50; Si11 8.31 7.66 14.85; Si12 10.65 7.55 14.96; Si19 7.75 2.08 13.92; Si23 7.78 5.72 13.67; As145 9.35 7.12 16.88; H146 8.75 5.16 16.41", "the path's end": "Si7 8.44 3.83 15.02; Si8 10.83 3.81 14.94; Si11 8.39 7.70 14.86; Si12 10.74 7.68 14.86; Si19 7.78 1.95 13.75; Si23 7.78 5.72 13.77; As145 9.57 7.57 16.90; H146 7.89 3.80 16.41"}, "notes_on_the_results": {"doubts": ["A lower electronic state turned up at the path's end, and was relaxed there. The path itself was followed in a higher one.", "The total spin changes between the saddle and the path's end. The crossing between the spin states wasn't calculated, and may lie higher or slow the step.", "The program warned of the electronic state or energy of the path's end (changed order)."]}, "run_times": ["relaxations with the learned potential PET-MAD and D3(BJ) (146 atoms): 21 s on 8 vCPUs (AMD EPYC).", "r²SCAN+rVV10 relaxation in our DFT code, with the learned potential PET-MAD choosing the steps, 16 runs (146 atoms): 73 to 1,103 s each on 16 vCPUs (AMD EPYC, AMD EPYC 9755, Intel Xeon).", "r²SCAN+rVV10 single point in our DFT code, with a search for lower electronic states, 22 runs (146 atoms): 151 to 1,541 s each on 16 vCPUs (AMD EPYC, AMD EPYC 9755, Intel Xeon, Intel Xeon 6975P-C).", "search for the step's paths with the learned potential PET-MAD and D3(BJ) (146 atoms): 2,163 s on 16 vCPUs (AMD EPYC).", "r²SCAN+rVV10 search for saddles and their ends in our DFT code, with the learned potential PET-MAD choosing the steps, 2 runs (146 atoms): 673 to 784 s each on 16 vCPUs (AMD EPYC, Intel Xeon).", "rev-vdW-DF2 single point in our DFT code, with a search for lower electronic states (146 atoms): 124 s on 16 vCPUs (Intel Xeon).", "RPBE single point in our DFT code, with a search for lower electronic states (146 atoms): 41 s on 16 vCPUs (AMD EPYC).", "HSE06-D3(BJ) single point in our DFT code, with a search for lower electronic states (146 atoms): 626 s on 16 vCPUs (AMD EPYC).", "rev-vdW-DF2 single points on 2 structures in our DFT code, with a search for lower electronic states, 2 runs (146 atoms): 250 to 277 s each on 16 vCPUs (AMD EPYC).", "RPBE single points on 2 structures in our DFT code, with a search for lower electronic states, 2 runs (146 atoms): 282 to 375 s each on 16 vCPUs (Intel Xeon).", "HSE06-D3(BJ) single points on 2 structures in our DFT code, with a search for lower electronic states (146 atoms): 2,573 s on 16 vCPUs (Intel Xeon).", "r²SCAN+rVV10 force constants by finite differences in our DFT code, 5 runs (146 atoms): 497 to 5,959 s each on 16 vCPUs (AMD EPYC, Intel Xeon).", "HSE06-D3(BJ) single points on 2 structures in our DFT code, with a search for lower electronic states (146 atoms): 42 s on one H100.", "search for the lowest product with the learned potential PET-MAD and D3(BJ) (146 atoms): 338 s on 16 vCPUs (Intel Xeon)."]}